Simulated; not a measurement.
{"material": "amorphous SiO₂/largely crystalline HfO₂ with an oxide layer of 75% Na and 25% Ga", "family": "dipole layers between amorphous silica and largely crystalline hafnia", "design": {"dopant": "Ga", "codopant": "Na", "share": 75}, "added_cations_1e14_per_cm2": {"Ga": 1.81, "Na": 5.44}, "method": "Learned potentials made this structure. NEP89 quenched the two films, and PET-MAD relaxed them, and then, with every mass set to 25 u, melted the middle of the stack at 5000 K, held it at 3200 K for 4.5 ps, cooled it to 1400 K in 9 ps and then to 100 K, and relaxed it. r²SCAN at 500 eV (PAW, Γ point, dipole correction) then relaxed it for up to 12 steps, towards 0.12 eV/Å. Atoms tagged 0 stayed where the potentials put them, and those tagged 2 moved as one body. The undoped stacks' and crystalline oxides' values were calculated beforehand in the DFT code, with the same PAW files. A threshold shift is the vacuum step of a blank, which is the same stack with a layer of HfO₂, less this stack's.", "check_against_measurements": "This method missed its check: for six elements, differences between mean shifts were 0.32 V off, where 0.25 was allowed and predicting no change gives 0.44. That supports a large change's direction, and not its size. The other quantities are unchecked. No measured shift was compared for Ga. No measured shift was compared for Na.", "limits": "There is no silicon channel, gate metal or fixed charge, and the layer was put at the interface by hand. The potentials have no explicit long-range electrostatics. PET-MAD's energies favour large dipoles more than r²SCAN's do, so it probably exaggerates differences between layers. The slab's free faces can set its gap. The melt's height is fixed by an assumed volume for each oxide, which the added thickness mostly repeats.", "note": "This is one small glass. Its step scatters from glass to glass by 0.6 to 1.2 V, depending on the layer, so only the mean of many is a prediction. A state's shares are as the DFT code divides it among the atoms, and another division would give other shares.", "zero_of_the_shifts": "The blank only adds HfO₂ to HfO₂, which should shift nothing, yet its vacuum step lies 0.26 ± 0.05 V from that of the stack with no layer, for an unknown cause. So the zero of these shifts is unsure by about that much, and those from the blank were mostly more negative than the measured ones.", "threshold_shift_of_all_cells_V": {"mean": -1.174, "standard_error": 0.081, "cells": 125, "mean_from_the_stack_with_no_layer": -0.91}, "r2SCAN": {"vacuum_step_hafnia_less_silica_eV": -0.692, "slab_gap_eV": 3.774, "highest_filled_state_shares": {"O": 0.94, "Si": 0.05, "Hf": 0.0, "Na": 0.01, "Ga": 0.0}, "lowest_empty_state_shares": {"O": 0.54, "Si": 0.03, "Hf": 0.19, "Na": 0.07, "Ga": 0.17}, "threshold_shift_V": -0.948, "largest_force_left_eV_per_angstrom": 0.102, "dopants": {"Ga": {"effective_coordination_number": 4.12, "oxygen_bond_angstrom": 1.879, "share_of_its_oxygens_on_Si": 0.25, "share_of_its_oxygens_on_Hf": 0.75}, "Na": {"effective_coordination_number": 4.55, "oxygen_bond_angstrom": 2.422, "share_of_its_oxygens_on_Si": 0.62, "share_of_its_oxygens_on_Hf": 0.5}}, "Si_O_Si_bridges": 44, "oxygens_on_one_Si": 8, "O_O_bonds": 0}, "HSE06_on_that_structure": {"vacuum_step_hafnia_less_silica_eV": -0.779, "slab_gap_eV": 4.814}, "structure_from_the_learned_potentials": {"cell_angstrom": [10.5, 10.5, 28.0], "elements": "O O Si O Si O Si O O O O Si O Si O O Si O O O O O O Si O O O O Si O O O Si Si Si O O Si O O Si O Si O O Si Si O O Si O Si Si O Si Si O O O O O O O O O O O Si O O Si Si O O Hf Hf O O O Hf Hf O O O O Hf Hf O Hf O Hf Hf O O O O O O O Hf Hf O O O O O O O O O Hf Hf O O O Hf Hf O O Hf O Hf O O O O Hf O Hf Hf O Hf Hf O O O O O Hf O Hf O O O Na Ga O Na O O Ga Na Na O O O Na Na", "tags": "00001100111011010101000000110000100001011011001110101111010001100100101011122122111212212221211121221111211112211212122221222111222112221212122111111111111111", "positions_angstrom": [[2.664, 7.051, 7.343], [5.564, 3.476, 7.814], [6.219, 0.589, 6.844], [2.446, 10.055, 8.754], [4.784, 2.489, 11.251], [10.184, 1.106, 12.164], [6.163, 3.412, 6.313], [1.375, 8.033, 5.31], [6.414, 10.354, 12.776], [6.566, 6.245, 9.828], [10.056, 8.823, 11.903], [8.824, 4.387, 7.132], [5.487, 2.811, 12.644], [3.352, 0.247, 12.381], [7.292, 1.156, 7.956], [10.304, 6.19, 11.734], [5.41, 6.345, 5.82], [4.073, 6.951, 9.794], [6.736, 7.254, 5.511], [0.267, 10.334, 9.964], [0.376, 8.959, 7.561], [8.032, 5.595, 7.811], [9.531, 3.603, 8.372], [0.558, 3.048, 8.394], [3.46, 4.846, 8.392], [6.916, 9.828, 6.11], [5.716, 1.722, 10.163], [6.719, 9.953, 10.099], [0.179, 8.973, 5.963], [4.008, 6.889, 5.126], [3.392, 2.081, 8.414], [5.607, 4.732, 5.496], [9.872, 4.872, 12.603], [7.649, 8.38, 6.302], [3.836, 6.4, 8.27], [9.908, 4.815, 5.991], [5.872, 1.86, 5.847], [0.333, 10.228, 11.576], [5.21, 6.528, 7.419], [0.979, 7.894, 9.907], [8.881, 2.079, 11.846], [7.77, 8.082, 7.912], [5.351, 6.664, 10.871], [8.928, 7.24, 9.917], [9.162, 8.438, 5.664], [3.307, 0.58, 7.792], [7.773, 6.782, 8.879], [1.808, 10.243, 12.264], [9.186, 3.684, 11.679], [0.934, 4.253, 5.886], [0.828, 4.326, 13.01], [4.21, 3.451, 8.678], [7.036, 0.973, 9.591], [3.901, 0.518, 13.901], [1.045, 9.288, 8.979], [5.9, 9.574, 11.475], [0.987, 2.714, 5.264], [4.321, 3.708, 10.299], [1.383, 4.032, 7.415], [1.86, 5.415, 5.252], [4.829, 0.07, 7.54], [1.127, 3.172, 9.853], [8.269, 1.581, 10.445], [2.594, 0.757, 6.337], [7.766, 3.491, 6.332], [4.269, 9.786, 11.469], [0.278, 0.039, 5.456], [2.464, 6.873, 5.723], [6.001, 7.979, 11.608], [0.528, 1.597, 7.645], [10.168, 7.542, 10.866], [1.073, 1.298, 6.116], [7.768, 7.125, 18.493], [1.433, 0.223, 15.497], [8.686, 5.432, 18.731], [2.502, 8.675, 22.453], [1.031, 8.678, 21.06], [1.465, 6.061, 15.492], [9.002, 8.686, 20.853], [2.504, 1.673, 22.453], [9.069, 8.575, 18.754], [9.885, 1.518, 17.228], [6.834, 3.275, 15.135], [1.356, 10.426, 22.874], [1.958, 1.991, 17.322], [2.503, 5.171, 22.451], [10.419, 3.424, 21.338], [1.858, 4.737, 18.134], [7.756, 5.176, 22.437], [3.801, 6.924, 22.823], [5.166, 6.925, 21.347], [2.952, 1.528, 15.589], [3.8, 10.424, 22.828], [7.634, 4.547, 17.161], [0.001, 8.577, 17.233], [7.85, 10.09, 18.205], [9.002, 1.675, 20.855], [6.976, 1.993, 18.072], [1.034, 5.174, 21.054], [5.164, 10.425, 21.35], [3.8, 5.331, 18.614], [5.189, 10.315, 19.198], [4.867, 1.74, 16.344], [2.62, 3.241, 14.744], [3.748, 8.679, 20.867], [4.553, 4.938, 16.773], [10.268, 6.847, 19.21], [5.091, 3.761, 19.046], [8.817, 5.154, 13.819], [6.278, 8.676, 21.054], [5.167, 3.424, 21.347], [0.496, 3.377, 17.51], [9.771, 3.362, 19.121], [6.28, 1.673, 21.061], [9.989, 5.288, 17.224], [10.421, 6.925, 21.336], [4.028, 8.696, 18.652], [9.053, 6.928, 22.805], [6.61, 10.423, 22.872], [7.755, 8.676, 22.439], [9.006, 5.177, 20.852], [6.354, 1.474, 14.1], [1.356, 3.425, 22.874], [9.051, 10.428, 22.816], [3.752, 1.672, 20.867], [2.762, 7.141, 18.033], [0.922, 10.497, 17.43], [6.935, 0.214, 15.488], [7.758, 1.674, 22.443], [10.418, 10.428, 21.34], [3.8, 3.421, 22.823], [6.064, 0.18, 17.374], [8.71, 1.419, 18.81], [6.28, 5.176, 21.053], [6.611, 3.429, 22.868], [1.358, 6.922, 22.869], [4.944, 6.901, 19.26], [9.051, 3.427, 22.808], [1.002, 6.68, 17.312], [3.752, 5.171, 20.867], [5.85, 3.494, 17.157], [1.034, 1.676, 21.058], [6.612, 6.927, 22.867], [10.186, 10.414, 19.235], [5.66, 8.883, 14.7], [1.226, 4.443, 14.774], [3.408, 1.685, 11.604], [4.367, 4.737, 14.16], [4.98, 9.076, 16.896], [4.99, 5.686, 12.053], [8.474, 4.194, 15.446], [6.918, 4.592, 12.481], [2.208, 5.089, 10.51], [2.475, 9.876, 18.313], [8.108, 1.935, 13.241], [10.248, 3.445, 15.52], [9.668, 1.057, 14.887], [1.426, 2.565, 11.844]]}, "structure_after_r2SCAN": {"cell_angstrom": [10.5, 10.5, 28.0], "elements": "O O Si O Si O Si O O O O Si O Si O O Si O O O O O O Si O O O O Si O O O Si Si Si O O Si O O Si O Si O O Si Si O O Si O Si Si O Si Si O O O O O O O O O O O Si O O Si Si O O Hf Hf O O O Hf Hf O O O O Hf Hf O Hf O Hf Hf O O O O O O O Hf Hf O O O O O O O O O Hf Hf O O O Hf Hf O O Hf O Hf O O O O Hf O Hf Hf O Hf Hf O O O O O Hf O Hf O O O Na Ga O Na O O Ga Na Na O O O Na Na", "tags": "00001100111011010101000000110000100001011011001110101111010001100100101011122122111212212221211121221111211112211212122221222111222112221212122111111111111111", "positions_angstrom": [[2.664, 7.051, 7.343], [5.564, 3.476, 7.814], [6.219, 0.589, 6.844], [2.446, 10.055, 8.754], [4.884, 2.428, 11.231], [10.354, 1.078, 12.113], [6.163, 3.412, 6.313], [1.375, 8.033, 5.31], [6.491, 10.298, 12.567], [6.589, 6.19, 9.79], [10.096, 8.791, 11.874], [8.824, 4.387, 7.132], [5.497, 2.727, 12.669], [3.477, 0.052, 12.153], [7.292, 1.156, 7.956], [10.375, 6.155, 11.634], [5.41, 6.345, 5.82], [4.112, 6.913, 9.805], [6.736, 7.254, 5.511], [0.238, 10.291, 9.911], [0.376, 8.959, 7.561], [8.032, 5.595, 7.811], [9.531, 3.603, 8.372], [0.558, 3.048, 8.394], [3.46, 4.846, 8.392], [6.916, 9.828, 6.11], [5.918, 1.733, 10.202], [6.814, 9.882, 9.952], [0.179, 8.973, 5.963], [4.008, 6.889, 5.126], [3.392, 2.081, 8.414], [5.607, 4.732, 5.496], [10.017, 4.793, 12.445], [7.649, 8.38, 6.302], [3.836, 6.4, 8.27], [9.908, 4.815, 5.991], [5.872, 1.86, 5.847], [0.405, 10.168, 11.509], [5.21, 6.528, 7.419], [1.016, 7.87, 9.867], [9.036, 2.015, 11.708], [7.77, 8.082, 7.912], [5.409, 6.595, 10.86], [8.934, 7.249, 9.908], [9.162, 8.438, 5.664], [3.307, 0.58, 7.792], [7.786, 6.779, 8.872], [1.924, 10.087, 12.058], [9.265, 3.632, 11.557], [0.934, 4.253, 5.886], [1.015, 4.264, 12.711], [4.21, 3.451, 8.678], [7.16, 0.926, 9.565], [4.054, 0.226, 13.659], [1.061, 9.267, 8.961], [5.994, 9.477, 11.303], [0.987, 2.714, 5.264], [4.369, 3.649, 10.299], [1.383, 4.032, 7.415], [1.86, 5.415, 5.252], [4.829, 0.07, 7.54], [1.147, 3.15, 9.842], [8.485, 1.454, 10.31], [2.594, 0.757, 6.337], [7.766, 3.491, 6.332], [4.37, 9.628, 11.189], [0.278, 0.039, 5.456], [2.464, 6.873, 5.723], [6.125, 7.901, 11.574], [0.528, 1.597, 7.645], [10.204, 7.525, 10.82], [1.073, 1.298, 6.116], [8.092, 6.814, 18.191], [1.665, -0.045, 15.173], [9.005, 5.127, 18.44], [2.822, 8.335, 22.105], [1.351, 8.338, 20.712], [1.846, 5.744, 15.165], [9.322, 8.346, 20.504], [2.824, 1.333, 22.104], [9.395, 8.25, 18.41], [10.178, 1.197, 16.898], [7.156, 3.081, 14.951], [1.676, 10.087, 22.526], [2.262, 1.666, 17.058], [2.823, 4.831, 22.102], [10.74, 3.085, 20.989], [2.107, 4.433, 17.798], [8.076, 4.837, 22.089], [4.121, 6.584, 22.475], [5.486, 6.586, 20.999], [3.181, 1.248, 15.287], [4.12, 10.084, 22.48], [7.878, 4.247, 16.996], [0.315, 8.241, 16.884], [8.173, 9.753, 17.856], [9.323, 1.336, 20.507], [7.264, 1.649, 17.755], [1.354, 4.834, 20.706], [5.484, 10.086, 21.002], [4.067, 5.004, 18.31], [5.515, 9.967, 18.842], [5.197, 1.445, 15.912], [2.773, 2.922, 14.422], [4.068, 8.34, 20.519], [4.798, 4.584, 16.473], [10.601, 6.508, 18.856], [5.363, 3.419, 18.75], [9.071, 5.053, 13.745], [6.598, 8.337, 20.706], [5.487, 3.085, 20.999], [0.79, 3.036, 17.164], [10.093, 3.038, 18.783], [6.6, 1.334, 20.712], [10.228, 4.975, 16.818], [10.741, 6.586, 20.988], [4.368, 8.354, 18.278], [9.373, 6.589, 22.457], [6.93, 10.084, 22.524], [8.075, 8.337, 22.091], [9.326, 4.838, 20.504], [6.487, 1.308, 13.973], [1.676, 3.086, 22.526], [9.371, 10.088, 22.467], [4.072, 1.332, 20.518], [3.056, 6.809, 17.713], [1.222, 10.154, 17.092], [7.312, -0.036, 15.176], [8.078, 1.335, 22.095], [10.738, 10.088, 20.992], [4.12, 3.081, 22.475], [6.4, -0.163, 17.027], [9.011, 1.092, 18.473], [6.6, 4.837, 20.705], [6.931, 3.089, 22.52], [1.678, 6.583, 22.52], [5.256, 6.554, 18.904], [9.371, 3.087, 22.46], [1.31, 6.35, 16.97], [4.072, 4.832, 20.519], [6.128, 3.171, 16.884], [1.354, 1.337, 20.71], [6.932, 6.588, 22.519], [10.505, 10.081, 18.888], [6.05, 8.589, 14.302], [1.42, 4.156, 14.464], [3.552, 1.517, 11.444], [4.334, 4.776, 14.14], [5.329, 8.734, 16.523], [5.082, 5.632, 12.062], [8.788, 4.008, 15.303], [6.991, 4.434, 12.627], [2.212, 5.055, 10.58], [2.82, 9.532, 17.886], [8.185, 1.812, 13.023], [10.502, 3.117, 15.19], [9.751, 0.764, 14.637], [1.638, 2.422, 11.747]]}, "run_times": ["melt and quench of 2 cells with the learned potential PET-MAD, 64 runs (158 atoms): 2,685 to 6,241 s each on 4 vCPUs (AMD EPYC, Intel Xeon).", "r²SCAN relaxation, 125 runs (158 atoms): 138 to 780 s each on 16 vCPUs (AMD EPYC, Intel Xeon).", "HSE06 single point, 4 runs (158 atoms): 514 to 1,085 s each on 16 vCPUs (AMD EPYC, Intel Xeon)."]}